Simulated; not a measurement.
{"formula": "Y2MgIr4Si3", "space_group": "P-4m2", "property": "orbital make-up of the electronic states", "method": {"name": "r²SCAN, with Löwdin's projections of the states", "program": "our DFT code", "known_error": "In our tests on 61 crystals, our DFT code and VASP agreed within 0.05 eV on a centre and 1 point on a share nine times in ten, but another choice of orbitals often changes a share by 10 to 60% of itself, and typically moves a centre by 0.1 eV, or by 0.3 for an early metal's d and 0.7 for a metal's p."}, "notes": ["Our DFT code projects the states on free atoms' orbitals, made orthogonal by Löwdin's method, and our own script averages over energy, so counts and shares are approximate.", "A shell's centre is the mean energy of the middle 80% of its filled states, over all its element's atoms, and its marks are the means around their 10% and 90% points. Its count includes its share of the bonds, so a formally empty shell has one too.", "Energies are from the Fermi level, and states are counted down to −12 eV, or −17 for Y 4d and Si 3p. A shell may have gaps between its marks, so its centre is a mean and needn't be a level. Weight in a distant band can pull a mark far out, and the centre too.", "Densities of states are of both spins, and are converged to about 5%, except beside narrow peaks and in dips. Those at the Fermi level are averaged over about 0.1 eV, so beside a steep edge they take in its tail.", "The rest of the states lies in shells that aren't named, such as most elements' outer s, or in no orbital, as between the atoms. Most metals' empty p shells aren't projected on, so their neighbours' counts and shares take in part of that weight.", "The d shell of Y is wide enough to take in part of the neighbours' states, so its weight in the filled states and at the Fermi level can be too high.", "These states are calculated without spin–orbit coupling, which would split Ir 5d."], "structure": {"cell": {"a": 4.073, "c": 10.282}, "sites": [["Y", "2g", 0, 0.5, 0.2559], ["Mg", "1a", 0, 0, 0], ["Ir", "1c", 0.5, 0.5, 0.5], ["Ir", "1d", 0, 0, 0.5], ["Ir", "2g", 0, 0.5, 0.8542], ["Si", "1b", 0.5, 0.5, 0], ["Si", "2g", 0, 0.5, 0.625]], "relaxed_in": "r²SCAN", "starting_structure": "a calculated one from the Alexandria database"}, "values": {"filled_shells": {"Y 4d": {"electrons_per_atom": 2.0, "centre_eV": -3.08, "lower_mark_eV": -7.5, "upper_mark_eV": -0.4}, "Ir 5d": {"electrons_per_atom": 8.2, "centre_eV": -3.29, "lower_mark_eV": -5.7, "upper_mark_eV": -1.6}, "Si 3p": {"electrons_per_atom": 2.9, "centre_eV": -4.32, "lower_mark_eV": -6.5, "upper_mark_eV": -1.0}}, "states_at_the_fermi_level_per_eV_per_atom": 0.59, "mean_states_per_eV_per_atom_in_ranges_from_the_fermi_level": {"−1.5 to 0 eV": 0.38, "−0.3 to 0 eV": 0.48, "0 to 0.3 eV": 0.58, "0 to 1.5 eV": 0.48}, "shares_at_the_fermi_level_percent": {"Y 4d": 29, "Ir 5d": 29, "Si 3p": 26, "the rest": 15}, "states_at_the_fermi_level_per_eV_per_atom_of_its_element": {"Y 4d": 0.87, "Ir 5d": 0.43, "Si 3p": 0.51}}, "ground_state": {"method": "r²SCAN", "program": "our DFT code", "energy_above_hull_meV_per_atom": 23, "magnetic_order": "none"}, "notes_on_the_results": {"notes": ["Within 1.5 eV of the Fermi level the density of states, per eV and atom and averaged over about 0.1 eV, is highest (0.66) at +1.45 eV. Within 1.5 eV of the Fermi level it is lowest (0.31) at +0.55 eV."]}, "run_times": {"this_property": ["Our DFT code, r²SCAN single point with density of states (10 atoms, 324 k-points, 1,792-point k-mesh for the density of states): 27 s on 16 vCPUs (AMD EPYC)."]}}